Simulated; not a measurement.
{"formula": "La4OsPtBr2", "space_group": "P2/m", "property": "Bader charges", "method": {"name": "r²SCAN+rVV10, with Bader's analysis of the density", "program": "our DFT code", "known_error": "In our tests on over 100 crystals, our DFT code's and VASP's mean charges of an element differed by 0.01 e in the median, and by about 0.3 e at most, in perchlorates, where our DFT code's match a calculation with all the electrons."}, "notes": ["A Bader charge is not an oxidation state: in a salt it's usually smaller, and in an alloy it also counts how the atoms share the space.", "Our own script averages the atoms' charges, and gives any maximum of the density on a bond between two like atoms of a non-metal or metalloid to those atoms.", "Electrons between the atoms, as in an electride, count as an atom's unless the density has a maximum there.", "The values leave out spin–orbit coupling."], "structure": {"cell": {"a": 7.255, "b": 4.197, "c": 8.16, "beta": 107.24}, "sites": [["La", "2m", 0.2555, 0, 0.8015], ["La", "2n", 0.2239, 0.5, 0.2005], ["Os", "1a", 0, 0, 0], ["Pt", "1e", 0.5, 0.5, 0], ["Br", "1f", 0, 0.5, 0.5], ["Br", "1g", 0.5, 0, 0.5]], "relaxed_in": "r²SCAN+rVV10", "starting_structure": "a calculated one from the Alexandria database"}, "values": {"mean_charges_e": {"La": 1.41, "Os": -2.05, "Pt": -1.9, "Br": -0.85}, "mean_basin_volumes_Å3": {"La": 24.4, "Os": 33.0, "Pt": 34.0, "Br": 36.3}}, "ground_state": {"method": "r²SCAN+rVV10", "program": "our DFT code", "energy_above_hull_meV_per_atom": 0, "magnetic_order": "none"}, "run_times": {"this_property": ["Our DFT code, r²SCAN+rVV10 single point with Bader charges (8 atoms, 384 k-points): 16 s on 16 vCPUs (Intel Xeon)."]}}